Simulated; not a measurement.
{"material": "amorphous InGaZnO₄", "defect": "B in place of Ga", "method": "These results are calculated by density functional theory, in the hybrid HSE06 unless a key names another functional. The film is modelled by 6 periodic cells, with no surface, which were chosen from 8 for a low energy and a wide gap. First the learned potential PET-MAD-S 1.6 quenched them from the melt at about 60 K/ps, with springs to keep hot anions from pairing. r²SCAN then aged each by keeping whichever of over 100 local disturbances lowered it, and r²SCAN+rVV10 relaxed it to zero stress. Plain r²SCAN then relaxed its atoms once more. Each site is a random Ga atom of a cell. The film only relaxes about the defect, and isn't melted or annealed with it, so an impurity that was there during growth may be bonded otherwise. Our plane-wave PAW DFT code relaxed each charge at fixed volume and spin, first in r²SCAN (500 eV) from distorted starts and from the neighbouring charges' structures, and then in HSE06 (450 eV) from the best of those, at the k-point (¼, ¼, ¼), with Γ too for the band edges. Spin–orbit coupling and zero-point motion are left out. Charged cells have Kumagai and Oba's correction, and vertical levels that of Gake et al., both in our own code, with the film's dielectric constants from perturbation theory in r²SCAN, at Γ in one to three of its cells.", "known_error": "In our tests, mostly on vacancies, H and main-group guests in oxides and nitrides, a site's thermodynamic level in HSE06 moved by 0.05 eV in VASP at the same structures (root mean square), by 0.2 in a cell four times as large, and by 0.2 with 60% more starts, which moved a mean of six sites by 0.1. Most hardly moved, and a few by 1 eV or more. Those starts moved HSE06's vertical levels by 0.4 eV, and formation energies in both HSE06 and r²SCAN by 0.2, apart from two sites in Si₃N₄. Where we compared them, HSE06's gaps of such cells lay from about 1.5 eV under measured ones (SiO₂ and AlN) to about 1 over (Nb₂O₅), so whether a level near an edge is in a real film's gap isn't settled.", "check_against_measurements": "In HSE06, eleven vertical levels in amorphous oxides were 0.9 eV from measured absorption, photoemission and detrapping energies (root mean square), which misses our bar of 0.6, though an absorption also has the attraction that these leave out. The error in a change was 1.2 eV, against 2.1 for predicting none. HSE06's thermodynamic levels in two silicate glasses failed against redox potentials in melts: under 80% of pairs were in order, and changes were worse than predicting none. A melt compensates each charge and these cells don't, and the errors follow the defect's charge, by about 1 eV for each unit.", "definitions": "A level is the Fermi level at which two relaxed charges are equal in energy, whatever barrier lies between them. A vertical level keeps the atoms of its first charge, and has no attraction between electron and hole. Each method's edges are its own highest filled and lowest empty levels of the same cell with nothing added. They can be tail states, and they and the film's own traps can lie on the miscoordinated atoms that a fast quench leaves. U is the level at which a charge gains an electron less that at which it loses one. It is given only at sites where every carrier is on or beside the defect, and the spin on the B changes in both steps with no bond between anions made or broken, so its mean needn't be the difference of the mean levels. A carrier counts as spread if under about half of it lies in a sphere of 15 atoms' volume. So small a cell can't hold a shallow, hydrogen-like state. A state with no unpaired electron is spin-restricted. Each method has its own state of each charge, which is the lowest that it found, except that one with a spread carrier has to be 0.7 eV lower to count, and one with a carrier trapped elsewhere 0.5 eV. Charges that weren't tried can be lower, as the film itself can trap further carriers. A bond is any contact within 0.45 Å of the covalent radii's sum that no third atom bridges at over 80°. Formation energies have the Fermi level at the method's own valence edge, and exchange atoms with α-rhombohedral B and α-Ga. They leave out what the glass itself gained, where undoing the defect shows a gain. If the B held all the change, its formal valence would be the charge plus 3. An atom's spin or share is that in its Voronoi cell.", "charges_tried": ["+1", "0", "−1"], "site": "2 of 6", "place_angstrom": [10.68, 6.8, 5.81], "bonds_of_the_Ga_that_was_there_in_r2scan": "O at 1.84, O at 1.84, O at 1.84, O at 1.87 Å", "the_host_cells_atoms_by_number_of_bonds_in_r2scan": {"Ga": {"4": 6, "5": 8, "6": 1}, "In": {"5": 10, "6": 5}, "O": {"3": 24, "4": 36}, "Zn": {"4": 9, "5": 6}}, "structure_before_relaxing_made_from_the_r2scan_host": {"lattice_angstrom": [[10.762, 0.066, 0.097], [0.063, 10.805, 0.177], [0.095, 0.18, 10.939]], "positions_angstrom": {"Ga1": [2.59, 1.94, 9.95], "Ga2": [9.46, 5.18, 1.3], "Ga3": [8.39, 5.13, 3.94], "Ga4": [1.26, 4.55, 8.1], "Ga5": [6.29, 9.72, 11.12], "Ga6": [4.01, 0.73, 1.12], "Ga7": [6.74, 2.55, 2.58], "Ga8": [8.2, 8.57, 4.91], "Ga9": [0.87, 7.82, 10.65], "Ga10": [3.27, 10.95, 4.59], "Ga11": [10.82, 9.31, 8.26], "Ga12": [5.03, 8.96, 6.16], "Ga13": [10.84, 10.17, 5.41], "Ga14": [7.65, 3.0, 7.92], "In15": [9.28, 6.02, 9.02], "In16": [0.11, 2.49, 3.29], "In17": [4.53, 4.32, 8.61], "In18": [1.58, 4.73, 0.12], "In19": [3.79, 6.86, 1.08], "In20": [5.02, 1.25, 7.4], "In21": [2.47, 7.81, 7.76], "In22": [6.45, 4.66, 0.59], "In23": [7.12, 6.26, 6.6], "In24": [5.58, 7.35, 9.18], "In25": [9.94, 1.98, 0.24], "In26": [10.5, 1.49, 8.12], "In27": [7.66, 9.73, 8.04], "In28": [9.11, 10.71, 2.88], "In29": [1.54, -0.77, 1.87], "O30": [0.79, 1.58, 9.8], "O31": [6.65, 2.2, 6.33], "O32": [8.01, 4.81, 7.81], "O33": [10.56, 5.55, 7.14], "O34": [3.7, 5.92, 4.23], "O35": [1.93, 3.27, 3.97], "O36": [2.5, 5.78, 7.56], "O37": [8.74, 2.41, 9.47], "O38": [5.19, 3.3, 3.35], "O39": [0.21, 6.23, 1.0], "O40": [3.24, 0.99, 2.78], "O41": [0.17, 4.73, 9.59], "O42": [0.91, 6.65, 4.17], "O43": [9.47, 10.35, 9.03], "O44": [1.7, 10.01, 4.28], "O45": [2.45, 6.85, 10.43], "O46": [6.78, 5.02, 4.88], "O47": [5.78, 6.3, 1.88], "O48": [5.98, 2.78, 8.81], "O49": [10.55, 3.63, 1.44], "O50": [3.52, 1.16, 5.84], "O51": [9.92, 0.97, 4.46], "O52": [4.34, 8.73, 8.19], "O53": [4.11, 3.74, 6.53], "O54": [4.89, 8.53, 10.82], "O55": [5.25, 6.01, 7.52], "O56": [10.02, 9.07, 4.0], "O57": [6.51, 7.97, 5.59], "O58": [0.98, 3.03, 7.03], "O59": [4.65, 9.75, 4.46], "O60": [8.87, 6.41, 2.65], "O61": [7.66, 8.47, 0.38], "O62": [3.41, 2.37, 0.53], "O63": [7.3, 1.08, 3.52], "O64": [8.87, 6.82, 5.34], "O65": [8.54, 0.46, 0.73], "O66": [9.07, 2.29, 6.86], "O67": [7.85, 4.05, 2.41], "O68": [2.81, 10.54, 0.41], "O69": [7.53, 7.61, 8.38], "O70": [5.66, 10.69, 1.51], "O71": [9.84, 4.11, 4.41], "O72": [6.04, 10.35, 6.89], "O73": [6.3, 2.59, 0.79], "O74": [10.92, 0.94, 1.97], "O75": [0.5, 8.24, 6.59], "O76": [1.64, 9.1, 9.21], "O77": [10.29, 7.79, 9.43], "O78": [2.63, 3.78, 9.35], "O79": [3.59, 0.92, 8.82], "O80": [8.37, 5.52, 10.86], "O81": [0.57, 10.71, 7.01], "O82": [2.87, 4.91, 1.76], "O83": [3.44, 7.96, 5.93], "O84": [5.09, 5.59, 10.27], "O85": [6.61, 10.75, 9.64], "O86": [8.71, 9.92, 6.14], "O87": [10.83, 8.96, 1.07], "O88": [7.55, 9.1, 3.23], "O89": [2.63, 8.15, 2.28], "Zn90": [9.31, 9.74, 10.92], "Zn91": [3.38, 3.04, 2.48], "Zn92": [2.5, 2.79, 5.85], "Zn93": [7.36, 7.53, 2.01], "Zn94": [2.01, 5.19, 3.55], "Zn95": [7.1, 1.61, 10.35], "Zn96": [2.75, 7.88, 4.16], "Zn97": [6.07, 10.35, 3.41], "Zn98": [5.56, 3.35, 5.28], "Zn99": [5.35, 5.39, 3.52], "Zn100": [10.04, 3.86, 6.28], "Zn101": [10.63, 7.55, 2.73], "Zn102": [8.13, 1.13, 5.47], "Zn103": [3.49, 9.87, 9.66], "Zn104": [3.84, 5.79, 6.11], "B105": [10.68, 6.8, 5.81]}}, "gap_in_hse06_ev": 2.61, "gap_in_r2scan_ev": 1.39, "levels": [{"charges": "+1/0", "above_valence_edge_in_hse06_ev": 0.43, "below_conduction_edge_in_hse06_ev": 2.19, "above_valence_edge_in_r2scan_ev": -0.34, "notes_on_hse06": ["Here the spin changes on the atoms beside the B, and hardly on the B itself."]}, {"charges": "0/−1", "above_valence_edge_in_hse06_ev": null, "below_conduction_edge_in_hse06_ev": null, "notes_on_hse06": ["Here there is no value, as a carrier is spread over the cell at charge −1."]}], "vertical_levels": [{"from_charge": "+1", "to_charge": "0", "above_valence_edge_in_hse06_ev": 2.16, "below_conduction_edge_in_hse06_ev": 0.45}], "states_in_hse06": [{"charge": "+1", "unpaired_electrons": 1, "carriers": "on or beside the defect", "lowest_of_the_charges_tried_at_fermi_levels": "below 0.43 eV", "formation_energy_in_r2scan_ev": -0.23, "correction_included_in_hse06_ev": -0.03, "bonds_of_the_added_B": "O at 1.47, O at 1.49, O at 1.50, O at 1.51 Å", "atoms_with_most_spin": [{"atom": "O33", "spin": 0.76, "from_the_added_atom_angstrom": 1.5, "bonds": "B at 1.50, Zn at 2.07 Å"}, {"atom": "O36", "spin": 0.12, "from_the_added_atom_angstrom": 3.1, "bonds": "Ga at 1.81, Zn at 2.00, In at 2.02 Å"}], "other_minima": [{"uncorrected_energy_over_this_in_hse06_ev": -0.37, "unpaired_electrons": 1, "carriers": "some trapped elsewhere in the film"}, {"uncorrected_energy_over_this_in_hse06_ev": 0.07, "unpaired_electrons": 1}, {"uncorrected_energy_over_this_in_hse06_ev": 0.24, "unpaired_electrons": 1, "carriers": "some trapped elsewhere in the film"}], "unpaired_electrons_tried_in_either_method": [1], "starts": {"HSE06": 4, "r²SCAN": 14}, "largest_force_ev_per_angstrom": 0.034, "relaxed_positions_of_atoms_that_moved_over_0.15_angstrom": {"Ga4": [1.39, 4.43, 8.19], "Ga11": [10.81, 9.18, 8.09], "Ga12": [5.07, 8.89, 6.03], "In17": [4.69, 4.28, 8.63], "In19": [3.69, 6.9, 1.24], "In21": [2.64, 7.66, 8.04], "In24": [5.64, 7.33, 9.34], "O32": [8.25, 4.79, 7.67], "O33": [10.59, 5.89, 6.74], "O36": [2.19, 5.82, 7.34], "O40": [3.35, 1.09, 2.88], "O42": [0.7, 6.7, 4.46], "O52": [4.34, 8.69, 8.51], "O54": [4.97, 8.41, 11.06], "O56": [10.03, 9.12, 3.84], "O62": [3.28, 2.34, 0.59], "O64": [9.11, 6.93, 5.43], "O68": [2.81, 10.41, 0.54], "O72": [5.95, 10.2, 6.96], "O75": [0.2, 8.2, 6.29], "O77": [10.33, 7.71, 9.3], "O83": [3.44, 8.01, 6.1], "O89": [2.34, 8.0, 2.43], "Zn94": [1.89, 5.26, 3.73], "Zn96": [2.52, 7.93, 4.39], "B105": [10.58, 7.01, 5.74]}}, {"charge": "0", "unpaired_electrons": 0, "lowest_of_the_charges_tried_at_fermi_levels": "above 0.43 eV", "formation_energy_in_r2scan_ev": -0.57, "bonds_of_the_added_B": "O at 1.47, O at 1.50, O at 1.51, O at 1.55 Å", "other_minima": [{"uncorrected_energy_over_this_in_hse06_ev": 0.12, "unpaired_electrons": 0}], "unpaired_electrons_tried_in_either_method": [0], "starts": {"HSE06": 3, "r²SCAN": 9}, "largest_force_ev_per_angstrom": 0.007, "relaxed_positions_of_atoms_that_moved_over_0.15_angstrom": {"Ga1": [2.56, 2.07, 9.87], "Ga3": [8.35, 4.94, 3.88], "Ga8": [8.39, 8.57, 4.9], "Ga11": [10.74, 9.19, 8.18], "Ga12": [5.18, 8.91, 5.9], "In19": [3.69, 6.89, 1.23], "In20": [5.05, 1.12, 7.5], "In29": [1.4, -0.9, 1.91], "O32": [8.18, 4.78, 7.72], "O33": [10.72, 5.72, 6.93], "O36": [2.64, 5.83, 7.64], "O40": [3.45, 1.13, 2.87], "O42": [0.76, 6.61, 4.61], "O45": [2.39, 6.89, 10.56], "O52": [4.21, 8.71, 8.44], "O54": [4.95, 8.4, 10.99], "O56": [10.14, 9.12, 3.92], "O57": [6.66, 7.9, 5.45], "O59": [4.73, 9.76, 4.32], "O62": [3.2, 2.29, 0.57], "O64": [9.21, 7.0, 5.62], "O68": [2.84, 10.28, 0.62], "O72": [5.97, 10.2, 6.92], "O75": [0.44, 8.02, 6.56], "O89": [2.29, 7.94, 2.45], "Zn94": [1.93, 5.21, 3.76], "Zn96": [2.53, 7.87, 4.35], "Zn97": [6.15, 10.36, 3.27], "Zn101": [10.69, 7.38, 2.94], "Zn103": [3.32, 9.87, 9.74], "B105": [10.67, 6.85, 5.99]}}, {"charge": "−1", "unpaired_electrons": 1, "carriers": "some spread over the cell", "bonds_of_the_added_B": "O at 1.47, O at 1.50, O at 1.51, O at 1.55 Å", "atoms_with_most_spin": [{"atom": "In19", "spin": 0.03, "from_the_added_atom_angstrom": 6.0, "bonds": "O at 2.13, O at 2.13, O at 2.14, O at 2.25, O at 2.28 Å"}], "other_minima": [{"uncorrected_energy_over_this_in_hse06_ev": 0.17, "unpaired_electrons": 1}], "unpaired_electrons_tried_in_either_method": [1], "starts": {"HSE06": 3, "r²SCAN": 11}, "largest_force_ev_per_angstrom": 0.016, "relaxed_positions_of_atoms_that_moved_over_0.15_angstrom": {"Ga3": [8.35, 4.94, 3.87], "Ga8": [8.4, 8.56, 4.9], "Ga11": [10.75, 9.2, 8.18], "Ga12": [5.17, 8.9, 5.91], "In19": [3.68, 6.89, 1.23], "In20": [5.05, 1.12, 7.5], "In29": [1.39, -0.9, 1.9], "O32": [8.19, 4.77, 7.7], "O33": [10.72, 5.73, 6.93], "O36": [2.64, 5.83, 7.64], "O40": [3.44, 1.13, 2.88], "O42": [0.75, 6.61, 4.61], "O52": [4.23, 8.71, 8.43], "O54": [4.94, 8.41, 10.98], "O56": [10.14, 9.11, 3.91], "O57": [6.66, 7.9, 5.46], "O59": [4.72, 9.76, 4.32], "O62": [3.21, 2.29, 0.56], "O64": [9.21, 7.0, 5.62], "O68": [2.84, 10.28, 0.62], "O72": [5.97, 10.2, 6.92], "O75": [0.44, 8.03, 6.56], "O89": [2.27, 7.94, 2.45], "Zn94": [1.93, 5.21, 3.76], "Zn96": [2.52, 7.87, 4.36], "Zn97": [6.15, 10.36, 3.27], "Zn101": [10.71, 7.38, 2.93], "Zn103": [3.34, 9.85, 9.74], "B105": [10.67, 6.85, 5.99]}}]}